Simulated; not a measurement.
{"formula": "LaRhH4", "space_group": "Immm", "property": "relaxed structure and formation energy", "method": {"name": "r²SCAN", "program": "dft", "known_error": "On compounds other than oxides and halides in our tests, it missed measured formation enthalpies by 0.06 eV per atom and volumes by 1.6% on average. Its competing phases and elements may have used any of our builds. Put on one zero, their energies agreed within 0.13 meV per atom in nine of ten, but about one magnetic run in fifty ended in another state."}, "notes": ["A learned potential took the relaxation's first steps, and DFT finished it. No distortion of lower symmetry was looked for, except any that an order of spins or orbitals brings, so the crystal may be unstable against one.", "The hull is built from a list of measured and predicted phases of these elements, in the same method. Most of those were relaxed by a learned potential and then loosely by DFT, which in a few left the potential's cell as it was.", "In our tests the cohesive energies of 22 transition metals missed by 0.4 eV per atom on average, and a compound carries its elements' errors in proportion.", "The formation energy leaves out zero-point energy, which matters with so much hydrogen.", "The formation energy is relative to double hcp La, fcc Rh and H₂ molecules."], "structure": {"cell": {"a": 4.13, "b": 4.635, "c": 6.894}, "sites": [["La", "2a", 0, 0, 0], ["Rh", "2c", 0.5, 0.5, 0], ["H", "8l", 0, 0.2575, 0.3336]], "relaxed_in": "r²SCAN", "before_relaxation": {"source": "a calculated one from the Alexandria database", "space_group": "Immm", "cell": {"a": 4.114, "b": 4.621, "c": 6.854}, "sites": [["La", "2a", 0, 0, 0], ["Rh", "2c", 0.5, 0.5, 0], ["H", "8l", 0, 0.2625, 0.3317]]}}, "values": {"formation_energy_eV_per_atom": -0.616, "energy_above_hull_meV_per_atom": 0, "cohesive_energy_eV_per_atom": 3.73, "band_gap_eV": 0.71, "gap_is_direct": false, "least_direct_gap_eV": 0.81, "density_g_per_cm3": 6.19, "volume_Å3_per_atom": 11.0, "magnetic_order": "none", "dimensions_of_bonding": 3, "is_polar": false, "nearest_neighbours_Å": {"Rh–H": 1.66, "La–H": 2.59}, "neighbours": {"La": "12 H (4 at 2.59 and 8 at 2.62 Å) and 6 Rh (4 at 3.10 and 2 at 3.45 Å)", "Rh": "4 H at 1.66 Å and 6 La (4 at 3.10 and 2 at 3.45 Å) [RhH₄ square]", "H": "1 Rh at 1.66 Å and 3 La (1 at 2.59 and 2 at 2.62 Å)"}, "lowest_mixture_of_other_formulas": [{"formula": "LaRhH5", "space_group": "Immm", "share_of_atoms": 0.583, "formation_energy_eV_per_atom": -0.566, "structure_is_from": "Alexandria"}, {"formula": "LaRhH3", "space_group": "Cmcm", "share_of_atoms": 0.417, "formation_energy_eV_per_atom": -0.633, "structure_is_from": "OQMD"}], "energy_above_that_mixture_meV_per_atom": -22}, "notes_on_the_results": {"notes": ["Through its 12 H, La shares faces with 2 La, and edges with 8 La and 6 Rh. Through its 4 H, Rh shares edges with 6 La.", "Another structure of this formula, one from Alexandria in space group Cmcm, lies 7 meV per atom above the crystal.", "No moments survive from a start with parallel spins.", "The band gap is indirect, from the zone-boundary point k = (0.5, 0, 0.5) to a point near k = (0.55, 0, 0). The least direct gap lies at a point near k = (0.55, 0, 0). Here k is in the reciprocal axes of the conventional cell.", "At its size, the gap in r²SCAN is typically 20 to 40% too narrow, by our tests, and can be under half the real one."]}, "run_times": {"relaxation_and_ground_state": ["The learned potential PET-MAD, first guess at the structure, which DFT may not use (6 atoms): 13 s on 4 vCPUs (AMD EPYC).", "r²SCAN single point, 2 runs (6 atoms): 7 s (144 k-points, spin-polarised) and 13 s (576 k-points) on 4 vCPUs (Intel Xeon).", "r²SCAN relaxation (6 atoms, 144 k-points, 7 steps): 8 s on 4 vCPUs (Intel Xeon).", "r²SCAN single point with band energies, 2 runs (6 atoms, 384 k-points): 11 s (bands at 323 k-points) and 12 s (bands at 28 k-points) on 4 vCPUs (Intel Xeon).", "Together these used 4.3 vCPU-minutes."]}}